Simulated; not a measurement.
{"formula": "Y5PtGa2", "space_group": "I4/mcm", "property": "optical response and colour of a metal", "method": {"name": "r²SCAN", "program": "dft", "known_error": "In our tests on 21 metals, its reflectance near 633 nm missed the measured one by 4 percentage points in the median, but by 19 to 28 in copper, TiN and AuAl₂, and in an earlier test by 38 in VN."}, "notes": ["The spectrum is that of independent particles, without local fields or spin–orbit coupling. The free electrons' damping isn't calculated, but taken as 0.1 eV. The transitions between bands are smeared by 0.1 eV, and their lifetimes, which would smooth peaks and dips, are left out.", "A reflectance is a flat surface's at normal incidence, and the colour is that of its mirror reflection in daylight. They and ε are means over polarisations. The film is free-standing and has that mean ε, and the sunlight is AM1.5G. The sphere is far smaller than the wavelength, and a value for a range is a mean over photon energy.", "The lowest plasmon is taken as the first energy at which ε₁ rises through zero with an ε₂ under 2, or under 5 if that zero is sharp. The strongest peak of energy loss can lie far higher. Over 8 eV ε₁ often grazes zero, so the plasmon can be many eV wide, and another zero could have counted. Its energy hasn't been tested against measurement."], "values": {"unscreened_plasma_energy_of_free_electrons_eV": 1.92, "least_unscreened_plasma_energy_over_polarisations_eV": 1.56, "polarisation_of_plasmon_and_onset": "across c", "lowest_plasmon_eV": 13.36, "interband_onset_eV": null, "reflectance_percent": {"450 nm": 41, "550 nm": 54, "633 nm": 58, "650 nm": 59}, "permittivity_at_633_nm": {"ε1": -5.5, "ε2": 15}, "interband_ε2": {"0.5 eV": 64, "0.75 eV": 44, "1 eV": 33, "1.25 eV": 28, "1.5 eV": 26, "2 eV": 14, "3 eV": 6.6, "5 eV": 7.7}, "plasmonic_quality_−ε1/ε2_at_633_nm": 0.37, "colour_CIELAB": {"L*": 78, "a*": 0, "b*": 13, "C*": 13}, "sunlight_absorbed_by_an_opaque_piece_percent": 44, "daylight_through_a_10_nm_film_percent": 36, "width_of_hyperbolic_range_eV": 0.0, "absorption_of_a_small_sphere_in_water_um2_per_um3": {"400 to 700 nm": 27, "700 to 1350 nm": 5.2}, "mean_interband_ε2_from_800_to_2500_nm": 37}, "structure": {"cell": {"a": 7.41, "c": 14.65}, "sites": [["Y", "4c", 0, 0, 0], ["Y", "16l", 0.1738, 0.6738, 0.1483], ["Pt", "4a", 0, 0, 0.25], ["Ga", "8h", 0.38, 0.88, 0]], "relaxed_in": "r²SCAN", "starting_structure": "a calculated one from the Alexandria database"}, "ground_state": {"method": "r²SCAN", "program": "dft", "energy_above_hull_meV_per_atom": 61, "magnetic_order": "none"}, "notes_on_the_results": {"notes": ["The free electrons' plasma energy is 1.92 eV (2.1 across c and 1.6 along c). The plasmon is given for light polarised across c, where the crystal conducts best. That polarisation's ε₁ first rises through zero at 3.13 eV, but with an ε₂ of 5.9 that is too damped to count as a plasmon. The lowest zero that is sharp, or has little loss, is the plasmon at 13.36 eV.", "Up to 8 eV, the mean ε₂ of the transitions between bands has a local peak of 8.5 at 3.9 eV. For light polarised across c, the ε₂ of the transitions between bands is already over 1 at 0.3 eV, the lowest energy that is looked at, so no onset is given. A clear window, in which it stays under 1 just above the plasmon, is looked for only where the plasmon lies under 5 eV.", "At 633 nm, depending on the polarisation, it reflects 61% across c and 52% along c, a contrast of 9 points.", "Between 0.5 and 5 eV, a small sphere of it in water absorbs with its most prominent peak at 3.02 eV, where its cross-section for each volume is 41 μm² per μm³ and ε is −1.0 + 6.4i for the polarisation that absorbs most. By 5 eV that cross-section has risen further, to 52. The sphere's plasmon needs ε₁ near −3.5 and a small ε₂.", "From 0.3 eV, the lowest energy that is looked at, to 1.84 eV, ε₁ is negative for one polarisation and positive for another, and that is the widest of several such stretches. But to count as hyperbolic it has to be larger in size than ε₂ in both, and no such range is 0.05 eV wide. Within that stretch it comes nearest at 0.76 eV, where ε is −15 + 50i across c and 14 + 31i along c."]}, "run_times": {"this_property": ["r²SCAN single point with independent-particle optics (16 atoms, 147 k-points, 272 bands, k·p interpolation between the k-points): 3.8 min on 4 vCPUs (Intel Xeon)."]}}